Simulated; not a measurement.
{"formula": "BaAgScS3", "space_group": "Pnma", "property": "point defect", "of": {"defect": "Mg on Sc's site"}, "method": {"name": "r²SCAN supercell at one k-point, searched from several starting structures in PBEsol, corrected for its size, and set against HSE06's band edges", "program": "VASP 6.6.1, with our DFT code for the band edges and the permittivity, and pydefect 0.10.1 for the correction", "known_error": "Twenty-four acceptors' levels were 0.26 eV from measured ones on average, and mostly too deep; formation energies were 0.5 eV off for Schottky and Frenkel pairs, nearly all in halides, and a like calculation of neutral oxygen vacancies was 0.8 eV off."}, "notes": ["Charges from +1 to −1 were calculated, in a supercell of 72 atoms whose images lie 10.1 Å apart. There, at one mean-value k-point, away from Γ, VASP relaxed eight defect structures with PBEsol, and then, with r²SCAN, the best at each charge that the defect held. A relaxation stops, often at its first step in the second functional, once it is predicted to gain under 4 meV more in the first or 8 meV in the second, and that gain is counted. One that runs out of steps may have up to 50 meV left. The size correction (after Kumagai and Oba) uses a static permittivity of 13 to 20 by axis.", "Only the nearest neighbours are listed, so longer bonds may be left out.", "The remaining notes are on the crystal's structure and ground state.", "r²SCAN puts Cu's and Ag's filled d levels too high, so such a compound's gap is typically 0.6 to 1.1 eV too narrow, and can close."], "caution": "Some of these results are doubtful; see the notes after them.", "structure": {"cell": {"a": 13.721, "b": 4.006, "c": 10.132}, "sites": [["Ag", "4c", 0.0047, 0.25, 0.0959], ["Ba", "4c", 0.2651, 0.25, 0.5464], ["Sc", "4c", 0.4837, 0.25, 0.838], ["S", "4c", 0.1073, 0.25, 0.8612], ["S", "4c", 0.136, 0.25, 0.2666], ["S", "4c", 0.4097, 0.25, 0.0684]], "relaxed_in": "r²SCAN", "starting_structure": "a calculated one from the Open Quantum Materials Database"}, "values": {"host_band_gap_eV": 1.88, "stable_charges": [0, -1], "further_charges_may_be_stable": true, "transition_levels": [{"charges": "0/-1", "above_valence_band_eV": null, "below_conduction_band_eV": null}], "formation_energy_with_fermi_level_at_valence_band_top_eV": {"0": null, "-1": 1.0}, "formation_energy_with_fermi_level_in_mid_gap_eV": 0.06, "growth_for_these_energies": {"favours_the_defect": "most", "chemical_potentials_from_elements_at_0_K_eV": {"Mg": -3.27, "Sc": -5.52}, "in_equilibrium_with": ["the phases into which the crystal would decompose, in its place", "solid BaAg₂S₂ from our own calculations", "solid Ba₃Sc₂S₆ from our own calculations", "solid BaAgSc₃S₆ from the Materials Project", "solid MgS from the Materials Project", "solid Ba₂Ag₈S₇ from the Materials Project"]}}, "ground_state": {"method": "r²SCAN", "program": "our DFT code", "energy_above_hull_meV_per_atom": 22, "magnetic_order": "none"}, "notes_on_the_results": {"notes": ["Aligned by the mean electrostatic potential, HSE06's valence-band top lies 0.40 eV below r²SCAN's, and its conduction-band bottom 0.23 eV above r²SCAN's, whose gap is 1.26 eV with the supercell's settings. Unless it is said below, a deep level stays put while those edges move, so its depth changes by that edge's shift.", "The level (0/−1) is shallow: no deeper state of its hole was found by a search that began in PBEsol, and a hydrogen-like model with a calculated band mass of 0.74 free-electron masses binds it by roughly 0.035 eV. It isn't clear whether one of its orbitals shifts with a band edge from r²SCAN to HSE06, which leaves its acceptor level (between 0.04 and 0.37 eV above the valence-band top) unsettled.", "At a charge of −1, it has 6 S at 2.50 to 2.79 Å, where Sc had 6 S at 2.55 to 2.69 Å.", "These energies put the crystal 22 meV per atom above its competing phases of other formulas, which is within the functional's error, so it is taken as level with them, which narrows the chemical potentials' range or fixes them.", "These numbers aren't settled, and are only for information. With the Fermi level at the valence-band top, the formation energy came out at 0.97 eV at a charge of 0. Counted from the valence-band top, the runs put the level (0/−1) at 0.04 eV.", "With the Fermi level at the valence-band top, the formation energy is 1.27 eV at a charge of +1. By these runs that charge is never stable, and in a larger cell the defect may not keep it.", "With the Fermi level less than 0.88 eV below the conduction-band bottom its energy is below zero, so it would form until it had pushed the Fermi level back."]}, "run_times": {"this_property": ["Our DFT code, r²SCAN single point (24 atoms, 20 k-points): 15 s on 4 vCPUs (Intel Xeon).", "Our DFT code, HSE06 single point (24 atoms, 32 k-points): 2.3 min on 32 vCPUs (Intel Xeon).", "Our DFT code, r²SCAN single point with band energies (24 atoms, 63 k-points, bands at 4 k-points): 12 s on 16 vCPUs (Intel Xeon).", "Our DFT code, r²SCAN DFPT Γ-point phonons, permittivity and Born charges with their ground state (24 atoms, 48 k-points, further k-points of its own for the field's response): 4.8 min on 16 vCPUs (Intel Xeon).", "pydefect, finite-size charge corrections, 13 runs: 2 to 4 s each on 4 vCPUs (AMD EPYC), summing to 36 s.", "Its runs, timed or not, include those on the perfect crystal, and any on an element, but not those behind its hull of competing phases."]}}